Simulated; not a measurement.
{"material": "amorphous La₀.₉Si₀.₁O₁.₅₅ on 4H-SiC", "family": "amorphous insulators on GaN and silicon carbide", "design": {"channel": "4H-SiC", "host": "La", "guest": "Si", "share": 0.1, "nitrogen": 0}, "what": "one cell of amorphous La₀.₉Si₀.₁O₁.₅₅", "formula": "La34O59Si4", "method": "Quenched from the melt with the learned potential PET-MAD, which also gave the vibrations, and relaxed with its cell in r²SCAN (our DFT code). The gap with vibrations is from one snapshot, so its difference from the gap at rest is noisy. A gap is at Γ. It passes over one filled level for every 20 anions, and up to as many empty ones that are spread over fewer than ten atoms. The optical permittivity is from r²SCAN in VASP.", "check_against_measurements": {"summary": "Barriers for holes were compared with 18 photoemission values from three groups, mostly of simple oxides on GaN. A change of insulator within one group's values was 0.63 eV off, against 1.03 eV for predicting no change, but among the metal oxides alone it was hardly better than predicting no change. Barriers for electrons failed the same check (1.6 eV off, no better than no change), and oxynitrides, the interface's own dipole and the other properties are unchecked.", "properties": {"barrier for holes": {"bar": "missed, with an error in a change of 0.63 eV, where 0.5 was allowed and predicting no change gives 1.03", "least_change_taken_as_resolved": "0.65 eV"}}, "failed": {"barrier for electrons": "an error in a change of 1.63 eV, against a bar of 0.50 and 1.60 for predicting no change"}}, "known_limit": "Against 12 measured cases on GaN and SiC, ten of this method's conduction edges were within about 0.8 eV, as often high as low. MgO's was about 3 eV too low, and that of an oxide of Al and Ti 1.5 eV too high. So a change in the barrier for electrons between insulators was no better than predicting none.", "caveats": ["By our own rule, a cell is partly crystallised if its cations' strongest Bragg peak is over half a perfect crystal's. Glassy ones have 0.15 to 0.4 of it, and some lie between.", "The hybrid's gaps of these glasses can miss those of real films by about 2 eV either way. Silica's is 9.9 eV against a measured 8.9 (Afanas'ev and Stesmans, 2000), and MgO's barriers on GaN are 2.3 eV for holes and 0.1 for electrons, against a measured 1.2 and 2.8 (Supardan and colleagues, 2019)."], "quench_ps": 14.1, "partly_crystallised": false, "density_g_cm3": 5.866, "optical_permittivity_zz": 3.959, "gap_ev": {"r2scan": 3.863, "hse06": 4.859, "dielectric_dependent_pbe0": 5.617, "dielectric_dependent_pbe0_with_vibrations": 5.399}, "cations": {"La": {"anions_around": 6.5, "median_bond_angstrom": 2.471}, "Si": {"anions_around": 4.0, "median_bond_angstrom": 1.635}}, "largest_force_left_ev_angstrom": 0.062, "structure_from_learned_potential": {"lattice_angstrom": [[11.684, 0.0, 0.0], [0.0, 11.684, 0.0], [0.0, 0.0, 11.684]], "sites_fractional": [["La", 0.4136, 0.381, 0.8539], ["O", 0.3863, 0.1307, 0.4833], ["La", 0.2866, 0.1695, 0.662], ["O", 0.7458, 0.5819, 0.9074], ["O", 0.9338, 0.9973, 0.7275], ["O", 0.2651, 0.9866, 0.1078], ["La", 0.749, 0.9752, 0.6137], ["La", 0.3606, 0.4202, 0.2091], ["La", 0.925, 0.1095, 0.2749], ["La", 0.6104, 0.5918, 0.6346], ["La", 0.2967, 0.1228, 0.3018], ["La", 0.6029, 0.6484, 0.3208], ["La", 0.7982, 0.3877, 0.8658], ["O", 0.8699, 0.9971, 0.0968], ["O", 0.1023, 0.7349, 0.8641], ["O", 0.5774, 0.817, 0.9219], ["Si", 0.7471, 0.2466, 0.5636], ["O", 0.6022, 0.9121, 0.4946], ["La", 0.8284, 0.587, 0.1058], ["O", 0.9781, 0.2829, 0.8826], ["O", 0.5144, 0.9319, 0.1652], ["O", 0.3207, 0.923, 0.3681], ["O", 0.9587, 0.6421, 0.2638], ["O", 0.7237, 0.2067, 0.96], ["La", 0.1142, 0.3547, 0.4173], ["O", 0.7466, 0.6378, 0.4602], ["La", 0.8975, 0.098, 0.92], ["Si", 0.6434, 0.877, 0.8168], ["O", 0.4611, 0.7127, 0.6013], ["La", 0.4196, 0.907, 0.577], ["O", 0.1254, 0.284, 0.6106], ["O", 0.8179, 0.3924, 0.0669], ["O", 0.9585, 0.3398, 0.2856], ["O", 0.2551, 0.5101, 0.8577], ["O", 0.4025, 0.6339, 0.2819], ["La", 0.4043, 0.9365, 0.9475], ["O", 0.2376, 0.2686, 0.8323], ["O", 0.0915, 0.0057, 0.9179], ["O", 0.1598, 0.0209, 0.6012], ["Si", 0.0293, 0.5991, 0.5963], ["La", 0.1002, 0.4058, 0.7762], ["O", 0.6119, 0.3614, 0.8246], ["O", 0.0122, 0.9117, 0.2855], ["O", 0.1575, 0.683, 0.3766], ["La", 0.5431, 0.6166, 0.9758], ["O", 0.3176, 0.8952, 0.7784], ["O", 0.4246, 0.1328, 0.9113], ["La", 0.8727, 0.791, 0.3938], ["O", 0.7852, 0.1944, 0.6885], ["O", 0.1637, 0.5683, 0.6303], ["La", 0.1095, 0.8975, 0.7512], ["O", 0.8839, 0.7676, 0.0213], ["O", 0.7161, 0.791, 0.735], ["O", 0.5556, 0.9552, 0.7399], ["O", 0.3057, 0.4039, 0.4095], ["O", 0.0255, 0.1605, 0.1004], ["O", 0.6949, 0.479, 0.2588], ["La", 0.8264, 0.4506, 0.4057], ["O", 0.8624, 0.2526, 0.4837], ["O", 0.6536, 0.1551, 0.5148], ["O", 0.9961, 0.527, 0.9653], ["O", 0.515, 0.5229, 0.479], ["La", 0.711, 0.8824, 0.0898], ["O", 0.3576, 0.7283, 0.9973], ["La", 0.8945, 0.6956, 0.8357], ["La", 0.9918, 0.1304, 0.589], ["La", 0.4937, 0.3138, 0.4793], ["O", 0.6945, 0.3753, 0.5596], ["La", 0.351, 0.8151, 0.2004], ["La", 0.5987, 0.0243, 0.3344], ["O", 0.6537, 0.6846, 0.1272], ["La", 0.2076, 0.1525, 0.9973], ["O", 0.4401, 0.2874, 0.6724], ["La", 0.1723, 0.6146, 0.0006], ["O", 0.8887, 0.9849, 0.4769], ["La", 0.3243, 0.6068, 0.4723], ["O", 0.4768, 0.5736, 0.7885], ["O", 0.9504, 0.5462, 0.7038], ["La", 0.5981, 0.1642, 0.8156], ["O", 0.1448, 0.5165, 0.2094], ["O", 0.1139, 0.1503, 0.3838], ["O", 0.2354, 0.2797, 0.155], ["O", 0.1468, 0.7347, 0.1645], ["O", 0.9983, 0.7356, 0.5833], ["O", 0.4858, 0.4325, 0.0518], ["La", 0.1398, 0.885, 0.4461], ["O", 0.4717, 0.2579, 0.2735], ["O", 0.0002, 0.518, 0.4856], ["O", 0.7246, 0.8553, 0.2899], ["La", 0.3119, 0.6846, 0.7527], ["La", 0.6552, 0.298, 0.1391], ["La", 0.0189, 0.3559, 0.1018], ["O", 0.7251, 0.1488, 0.2501], ["Si", 0.099, 0.6402, 0.2593], ["O", 0.2526, 0.7878, 0.5766], ["O", 0.7263, 0.9742, 0.8725], ["La", 0.0407, 0.8955, 0.0885]]}, "structure_after_r2scan": {"lattice_angstrom": [[12.259, -0.213, -0.207], [-0.213, 11.419, 0.12], [-0.207, 0.12, 11.696]], "sites_fractional": [["La", 0.4262, 0.3733, 0.8553], ["O", 0.3723, 0.122, 0.4932], ["La", 0.2784, 0.1584, 0.6719], ["O", 0.7695, 0.6005, 0.9024], ["O", 0.9566, 0.9648, 0.7853], ["O", 0.3301, 0.0306, 0.1574], ["La", 0.7046, 0.9189, 0.5337], ["La", 0.3705, 0.4212, 0.213], ["La", 0.9151, 0.0628, 0.3227], ["La", 0.6177, 0.5974, 0.6201], ["La", 0.2593, 0.13, 0.3244], ["La", 0.6105, 0.7106, 0.3029], ["La", 0.8282, 0.4033, 0.8726], ["O", 0.9098, 0.0303, 0.127], ["O", 0.0586, 0.75, 0.9136], ["O", 0.5246, 0.7845, 0.8526], ["Si", 0.7324, 0.1968, 0.5317], ["O", 0.5275, 0.887, 0.3961], ["La", 0.8373, 0.6077, 0.1063], ["O", 0.9411, 0.2542, 0.7788], ["O", 0.5242, 0.8991, 0.1419], ["O", 0.2801, 0.9159, 0.3873], ["O", 0.9985, 0.6545, 0.2262], ["O", 0.7603, 0.1977, 0.9344], ["La", 0.105, 0.3746, 0.4579], ["O", 0.7134, 0.7209, 0.4917], ["La", 0.9306, 0.1035, 0.9307], ["Si", 0.6129, 0.8737, 0.791], ["O", 0.4691, 0.7117, 0.5858], ["La", 0.4113, 0.9157, 0.5445], ["O", 0.1195, 0.2633, 0.6229], ["O", 0.7949, 0.4095, 0.0821], ["O", 0.9649, 0.3714, 0.3095], ["O", 0.2674, 0.5234, 0.8561], ["O", 0.4107, 0.6403, 0.2843], ["La", 0.4413, 0.9533, 0.9603], ["O", 0.2566, 0.2724, 0.8348], ["O", 0.1114, 0.9995, 0.9823], ["O", 0.1381, 0.0094, 0.6291], ["Si", 0.9888, 0.5778, 0.614], ["La", 0.1006, 0.3799, 0.7964], ["O", 0.634, 0.3777, 0.8727], ["O", 0.0187, 0.8928, 0.316], ["O", 0.1649, 0.6543, 0.3866], ["La", 0.5921, 0.5944, 0.9537], ["O", 0.3046, 0.0302, 0.835], ["O", 0.5008, 0.1635, 0.9517], ["La", 0.8863, 0.7378, 0.3962], ["O", 0.7543, 0.1163, 0.646], ["O", 0.1065, 0.5146, 0.6208], ["La", 0.1529, 0.9015, 0.8125], ["O", 0.8647, 0.8061, 0.019], ["O", 0.7054, 0.8044, 0.7264], ["O", 0.5536, 0.96, 0.6951], ["O", 0.3003, 0.3944, 0.4274], ["O", 0.0686, 0.2404, 0.9826], ["O", 0.7718, 0.5919, 0.2981], ["La", 0.8088, 0.4145, 0.3809], ["O", 0.8471, 0.2105, 0.4651], ["O", 0.6372, 0.1244, 0.4571], ["O", 0.0201, 0.4849, 0.9754], ["O", 0.5251, 0.507, 0.4711], ["La", 0.7264, 0.9209, 0.0987], ["O", 0.3027, 0.7851, 0.929], ["La", 0.8873, 0.7513, 0.8191], ["La", 0.9679, 0.1093, 0.6314], ["La", 0.4889, 0.3002, 0.4917], ["O", 0.6891, 0.3281, 0.5497], ["La", 0.3514, 0.8354, 0.2285], ["La", 0.5384, 0.066, 0.2784], ["O", 0.6615, 0.6958, 0.1096], ["La", 0.2375, 0.1517, 0.0036], ["O", 0.4623, 0.2608, 0.6915], ["La", 0.1758, 0.6219, 0.9904], ["O", 0.8865, 0.9502, 0.5008], ["La", 0.3504, 0.595, 0.4641], ["O", 0.496, 0.5495, 0.7708], ["O", 0.9224, 0.5467, 0.7298], ["La", 0.6217, 0.1648, 0.7936], ["O", 0.1725, 0.5199, 0.1984], ["O", 0.0881, 0.1623, 0.3771], ["O", 0.2325, 0.2808, 0.1683], ["O", 0.185, 0.7435, 0.17], ["O", 0.9942, 0.7209, 0.5967], ["O", 0.4832, 0.439, 0.0539], ["La", 0.1233, 0.8586, 0.4954], ["O", 0.4685, 0.2629, 0.2866], ["O", 0.9243, 0.5271, 0.498], ["O", 0.7602, 0.8646, 0.2935], ["La", 0.3586, 0.6851, 0.7648], ["La", 0.6402, 0.279, 0.0669], ["La", 0.0469, 0.3593, 0.1337], ["O", 0.6852, 0.1143, 0.1855], ["Si", 0.1291, 0.6404, 0.2535], ["O", 0.2639, 0.8008, 0.6273], ["O", 0.6523, 0.9614, 0.8941], ["La", 0.0283, 0.8698, 0.1109]]}, "run_times": ["r²SCAN and HSE06 on the channel's crystal in our DFT code (8 atoms): 8 s on 16 vCPUs (Intel Xeon).", "melt, quench and vibrations of the glass with PET-MAD, 6 runs (97 atoms): 786 to 857 s each on 4 vCPUs (Intel Xeon).", "r²SCAN relaxation of the glass in our DFT code, 6 runs (97 atoms): 129 to 767 s each on 16 vCPUs (AMD EPYC, Intel Xeon).", "levels of the glass in our DFT code, once with HSE06 and twice with dielectric-dependent PBE0, 6 runs (97 atoms): 252 to 488 s each on 16 vCPUs (AMD EPYC, Intel Xeon).", "melt and quench of the insulator on the channel with PET-MAD, 10 runs (264 atoms): 688 to 2,814 s each on 16 vCPUs (AMD EPYC, Intel Xeon).", "r²SCAN relaxation of the stack in our DFT code, 10 runs (360 atoms): 209 to 677 s each on 16 vCPUs (Intel Xeon)."]}